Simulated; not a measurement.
{"fragment": "Ir(hfac)(CO)2", "formula": "IrC7HO4F6", "covered_by": "C2H5*, 7 in the cell, or 4.3 a nm²", "abbreviations": {"hfac": "hexafluoroacetylacetonate, C5HO2F6"}, "face": "Ir(111)", "about": "Part of a network of reactions for the thermal atomic layer deposition of Ir on itself. The slab was cut from the crystal at rev-vdW-DF2's lattice (a = 3.859 Å), and is 11.1 Å thick, with its lowest 67% of atoms held. In rev-vdW-DF2's tests of this slab with Cl, CO and an adatom, a finer k-mesh than the energies' moved an energy of adsorption by up to 0.02 eV (1.0%), a wider cell (where the site was the same) by 0.05 eV (2.3%), and more held layers by 0.06 eV (2.9%), where the percentages are of those energies' mean size.", "method": "Plane-wave PAW DFT in our DFT code. rev-vdW-DF2 made the structures and vibrations, from starts that learned potentials proposed, and r²SCAN+rVV10, optB88-vdW and RPBE are single points on those structures. optB88-vdW is close kin to rev-vdW-DF2, so their agreement shows little. RPBE has no dispersion, so it binds large fragments too weakly, to the slab and to each other. A star marks what is adsorbed. Energies are electronic, with no zero-point energy unless they say so. PET-MAD ran with D3 dispersion. The slab is Ir150, with its lowest 100 atoms held, in a cell of 1.61 nm² by 32.5 Å, with a dipole correction. Its k-mesh is 2×2 shifted for structures and 3×3 shifted for energies, which are extrapolated from a Gaussian smearing of 0.2 eV. Each energy had a search for lower electronic states. rev-vdW-DF2's also tested for a magnet, and the other methods have spin only where it found one. In a bond or a structure the slab's atoms are marked (s) and the layer's (l), and z is from the slab's highest atom under the layer alone. Atoms count as bonded within 1.22 times the sum of their covalent radii plus 0.1 Å, and hollows of different stacking aren't told apart. Wavenumbers are with the slab held still, so by the reduced mass the stretch of a bond to one of its atoms is too low, by up to about half where that atom is much the lighter. The layer is held still too, so the stretch of a heavy atom's bond to one of its light atoms can be several times too low. The layer's copies are spectators, and whatever the equation names is added to them. Every structure has that same count, which stay whole on the slab but are arranged anew, and its energy is taken against the layer alone, as its own search arranged it, which needn't be the lowest way. What is added can squeeze the spectators into the rest of a small cell, which can cost more than on a wide face at this coverage. Only a metal atom that is added, bare or in a complex, may bond to spectators, and not if one of its ligands is their like. Any other bond to one counts as another species, and so as another step. Whether such a layer would form, or last at a process's temperature, isn't tested here.", "the_layer_alone_in_rev-vdW-DF2": {"copies_by_their_bonds": {"C to 1 Ir": 7}}, "known_errors": ["Against 9 binding energies of H, O and small molecules on Ru, Rh and Ir, derived from measurements, the mean absolute error was 0.33 eV (29% of the mean size) in rev-vdW-DF2, 0.49 (43%) in r²SCAN+rVV10, 0.33 (29%) in optB88-vdW and 0.29 (25%) in RPBE. In rev-vdW-DF2, all of them were too strong. RPBE's error is mostly that of NH₃ and two alkanes, which it binds too weakly or not at all. In rev-vdW-DF2, 7 differences between them of over 0.2 eV (0.61 on average) were 25% off, and 100% had the right sign. So rev-vdW-DF2 missed our pass mark (0.2 eV and 25%, with differences under 50% off and 85% right in sign). Trends between faces are barely tested. No measured case had a halogen, a precursor or a large ligand, or was on Mo or a compound.", "In all 26 whole reactions that were checked against tabulated enthalpies (of metal halides, carbonyls and RuO₄), all four methods put the way from the gaseous precursor to the film too far uphill, by a mean 1.6 to 1.9 eV a molecule (47% to 57% of the mean size). Their spread doesn't show this error, and how it's shared among the steps is unknown.", "That check is of clean faces. Among spectators only two values were checked, water's binding among O on Ru and CO's barrier to burning among O on Rh (with 0.44 of a layer, against the measured 0.5), and the mean absolute error was 0.18 eV (20% of the mean size) in rev-vdW-DF2, 0.33 (37%) in r²SCAN+rVV10, 0.18 (21%) in optB88-vdW and 0.27 (30%) in RPBE. These are too few for a pass.", "A lower arrangement may exist. A fragment that is no step's reactant has seldom had such a start.", "Of 161 random states and tops on covered faces, a search twice as long from another seed found one lower by over 0.1 eV for 29 (18%), by 1.12 eV at most, and only a higher one for 25. It found one for 1 of the 2 that had none.", "In 14 random cases with no spin in the narrower cells, VASP's r²SCAN+rVV10 gave the saddles' heights over their two ends within 0.008 eV of this program's on average (1.0% of their mean size), and 0.04 eV at worst."], "search": "The learned potential PET-MAD relaxed 56 starts, and then 64 changes to the lowest. The starts brought the free molecule down onto the layer or into a hole in it, or took its poses from the clean face, so a lower form may lie behind a barrier. Another learned potential relaxed the lowest again. DFT relaxed 4 of the proposed structures.", "reaction": "Ir(hfac)(CO)2(g) → Ir(hfac)(CO)2*", "its_energy_eV": {"covered": {"rev-vdW-DF2": -1.77, "r²SCAN+rVV10": -2.46, "optB88-vdW": -1.85, "RPBE": 1.36, "range": "3.82 eV, 205% of their mean size (0.69 eV without RPBE)", "signs": "differ, but only by RPBE's"}, "clean": {"rev-vdW-DF2": -2.85, "r²SCAN+rVV10": -3.62, "optB88-vdW": -2.84, "RPBE": -0.07}}, "rise_from_the_clean_face_eV": {"rev-vdW-DF2": 1.08, "r²SCAN+rVV10": 1.15, "optB88-vdW": 1.0, "RPBE": 1.43, "range": "0.43 eV, 37% of their mean size (0.15 eV without RPBE)", "signs": "agree"}, "in_rev-vdW-DF2": {"bonded": "Ir to 3 Ir; C to 1 Ir (×2)", "bonded_on_the_clean_face": "Ir to 3 Ir; C to 1 Ir (×4)", "bonds_to_the_slab_Å": {"Ir1–Ir(s)": [2.64, 2.75, 2.75], "C2–Ir(s)": [1.93], "C4–Ir(s)": [1.94]}, "own_bonds_Å": {"Ir1–C2": 2.05, "C2–O3": 1.19, "Ir1–C4": 2.03, "C4–O5": 1.19, "Ir1–O6": 2.09, "O6–C7": 1.27, "C7–C8": 1.39, "C8–C10": 1.4, "Ir1–O11": 2.1, "C10–O11": 1.27, "C10–C12": 1.54, "C12–F13": 1.35, "C12–F14": 1.35, "C12–F15": 1.35, "C7–C16": 1.54, "C16–F17": 1.35, "C16–F18": 1.35, "C16–F19": 1.35}, "bader_charge_e": -0.57, "bader_charges_e": {"Ir1": 0.67, "C2": 0.81, "O3": -1.09, "C4": 0.79, "O5": -1.09, "O6": -1.05, "C7": 0.79, "C8": -0.01, "C10": 0.8, "O11": -1.06, "C12": 1.76, "F13": -0.63, "F14": -0.62, "F15": -0.63, "C16": 1.77, "F17": -0.62, "F18": -0.63, "F19": -0.61}, "work_function_eV": {"the_layer_alone": 4.65, "with_it": 4.88}, "wavenumbers_cm-1": "24 34 38 50 55 71 72 80 100 120 122 138 142 153 183 188 234 248 252 254 263 312 343 382 419 443 461 473 480 489 498 505 510 549 570 579 656 688 717 736 795 813 928 1070 1082 1093 1118 1128 1142 1203 1267 1426 1524 1533 1760 1773 3160", "to_the_nearest_spectators_Å": ["O5–H(l) 2.19", "O5–H(l) 2.46", "F15–H(l) 2.48"], "structure_Å": "Ir1 0.00 0.00 2.14; C2 1.92 0.70 1.97; O3 2.62 0.93 2.90; C4 0.62 -1.93 2.00; O5 1.01 -2.59 2.90; O6 -1.21 -0.85 3.63; C7 -1.54 -0.30 4.73; C8 -1.47 1.04 5.07; H9 -1.84 1.35 6.04; C10 -0.88 2.00 4.24; O11 -0.33 1.84 3.11; C12 -0.80 3.45 4.76; F13 -1.57 3.65 5.86; F14 0.48 3.75 5.10; F15 -1.20 4.33 3.82; C16 -2.04 -1.32 5.78; F17 -3.10 -2.02 5.33; F18 -2.40 -0.72 6.93; F19 -1.05 -2.20 6.06; Ir(s) -1.13 0.62 -0.16; Ir(s) 0.24 -1.82 0.09; Ir(s) 1.65 0.67 0.06; H(l) -0.29 -4.30 2.47; H(l) 1.88 -4.88 2.68; H(l) 0.70 4.23 2.23"}, "run_times": ["a search for a fragment's layers with the learned potential PET-MAD (262 atoms): 10,130 s on 16 vCPUs (Intel Xeon).", "anneals by molecular dynamics, and relaxations with a learned potential, and not DFT (199 atoms): 53 s on one shared H100.", "relaxations with a learned potential, and not DFT, 2 runs (199 to 218 atoms): 1 to 3 s each on one shared H100.", "rev-vdW-DF2 relaxation of a slab in our DFT code, 8 runs (199 to 218 atoms): 305 to 2,875 s each on 16 vCPUs (AMD EPYC, Intel Xeon).", "a run of our DFT code that needed more memory, 3 runs (199 atoms): 342 to 668 s each on 16 vCPUs (AMD EPYC, Intel Xeon).", "rev-vdW-DF2 single point on a slab in our DFT code, with a search for lower electronic states, 4 runs (199 to 218 atoms): 697 to 3,272 s each on 32 vCPUs (AMD EPYC, Intel Xeon).", "a search for a fragment's poses with the learned potential PET-MAD (169 atoms): 2,943 s on 16 vCPUs (AMD EPYC).", "a search for a fragment's poses among spectators with the learned potential PET-MAD (218 atoms): 4,091 s on 16 vCPUs (AMD EPYC).", "r²SCAN+rVV10 single point on a slab in our DFT code, with a search for lower electronic states, 2 runs (199 atoms): 2,529 to 3,962 s each on 16 vCPUs (Intel Xeon).", "optB88-vdW single point on a slab in our DFT code, with a search for lower electronic states, 2 runs (199 atoms): 269 to 349 s each on 16 vCPUs (AMD EPYC).", "RPBE single point on a slab in our DFT code, with a search for lower electronic states, 2 runs (199 atoms): 224 to 242 s each on 16 vCPUs (AMD EPYC).", "rev-vdW-DF2 single point on a slab in our DFT code, with a search for lower electronic states, 2 runs (199 atoms): 131 to 153 s each on 16 vCPUs (AMD EPYC, Intel Xeon).", "rev-vdW-DF2 force constants of an adsorbate by finite differences in our DFT code, 4 runs (218 atoms): 2,429 to 3,893 s each on 16 vCPUs (Intel Xeon).", "r²SCAN+rVV10 single point on a slab in our DFT code, with a search for lower electronic states, 2 runs (218 atoms): 599 to 1,147 s each on 32 vCPUs (AMD EPYC, Intel Xeon).", "optB88-vdW single point on a slab in our DFT code, with a search for lower electronic states, 2 runs (218 atoms): 188 to 220 s each on 32 vCPUs (AMD EPYC).", "RPBE single point on a slab in our DFT code, with a search for lower electronic states, 2 runs (218 atoms): 215 to 283 s each on 32 vCPUs (Intel Xeon).", "rev-vdW-DF2 relaxation with a molecule's height held in our DFT code, with the learned potential PET-MAD choosing the steps, 2 runs (218 atoms): 1,207 to 3,131 s each on 16 vCPUs (Intel Xeon).", "a run of our DFT code that needed more memory (199 atoms): 1,352 s on 32 vCPUs (AMD EPYC).", "rev-vdW-DF2 single point on a slab in our DFT code, with a search for lower electronic states (199 atoms): 806 s on 60 vCPUs (AMD EPYC)."]}